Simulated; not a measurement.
{"formula": "Ti4Si2CN", "space_group": "P-3m1", "property": "relaxed structure and formation energy", "method": {"name": "r²SCAN", "program": "dft", "known_error": "On alloys and other crystals with few anions or none in our tests, it missed measured formation enthalpies by 0.05 eV per atom and volumes by 1.5% on average. Its competing phases and elements may have used any of our builds. Put on one zero, their energies agreed within 0.13 meV per atom in nine of ten, but about one magnetic run in fifty ended in another state."}, "notes": ["A learned potential took the relaxation's first steps, and DFT finished it. No distortion of lower symmetry was looked for, except any that an order of spins or orbitals brings, so the crystal may be unstable against one.", "The hull is built from a list of measured and predicted phases of these elements, in the same method. Most of those were relaxed by a learned potential and then loosely by DFT, which in a few left the potential's cell as it was.", "In our tests the cohesive energies of 22 transition metals missed by 0.4 eV per atom on average, and a compound carries its elements' errors in proportion.", "The states at the Fermi level are averaged over about 0.1 eV.", "A label such as Ti1 counts that element's sites, in the structure's order.", "Our list of phases has no other structure of this formula, so none was compared."], "values": {"formation_energy_eV_per_atom": -1.084, "energy_above_hull_meV_per_atom": 67, "cohesive_energy_eV_per_atom": 6.14, "band_gap_eV": 0.0, "states_at_fermi_level_per_eV_per_atom": 0.37, "unenhanced_sommerfeld_coefficient_mJ_per_K2_per_mol_of_atoms": 0.87, "density_g_per_cm3": 4.53, "volume_Å3_per_atom": 12.55, "magnetic_order": "none", "dimensions_of_bonding": 3, "is_polar": false, "nearest_neighbours_Å": {"Ti–C": 2.1, "Ti–N": 2.1, "Ti–Si": 2.66}, "neighbours": {"Ti1": "3 C at 2.10 Å, 3 Si at 2.67 Å and 9 Ti (3 at 2.94 and 6 at 3.01 Å)", "Ti2": "3 N at 2.10 Å, 3 Si at 2.66 Å and 9 Ti (3 at 2.91 and 6 at 3.01 Å)", "Si": "6 Ti (3 at 2.66 and 3 at 2.67 Å)", "C": "6 Ti at 2.10 Å [CTi₆ octahedron]", "N": "6 Ti at 2.10 Å [NTi₆ octahedron]"}, "shortest_distances_of_other_pairs_Å": {"Si–Si": 3.01}, "lowest_mixture_of_other_formulas": [{"formula": "TiSi", "space_group": "Pnma", "share_of_atoms": 0.5, "formation_energy_eV_per_atom": -0.796, "structure_is_from": "the Materials Project"}, {"formula": "Ti2CN", "space_group": "I4_1/amd", "share_of_atoms": 0.5, "formation_energy_eV_per_atom": -1.506, "structure_is_from": "our own calculations"}], "energy_above_that_mixture_meV_per_atom": 67}, "structure": {"cell": {"a": 3.013, "c": 12.772}, "sites": [["Ti", "2d", "1/3", "2/3", 0.0928], ["Ti", "2d", "1/3", "2/3", 0.4085], ["Si", "2d", "1/3", "2/3", 0.7486], ["C", "1a", 0, 0, 0], ["N", "1b", 0, 0, 0.5]], "relaxed_in": "r²SCAN", "before_relaxation": {"source": "a calculated one from the Open Quantum Materials Database", "space_group": "P-3m1", "cell": {"a": 3.014, "c": 12.84}, "sites": [["Ti", "2d", "1/3", "2/3", 0.0929], ["Ti", "2d", "1/3", "2/3", 0.4082], ["Si", "2d", "1/3", "2/3", 0.749], ["C", "1a", 0, 0, 0], ["N", "1b", 0, 0, 0.5]]}}, "notes_on_the_results": {"notes": ["Through its 3 C, Ti1 shares edges with 3 Ti, and corners with 9 Ti (Ti–C–Ti 91 to 180°). Through its 3 N, Ti2 shares edges with 3 Ti, and corners with 9 Ti (Ti–N–Ti 92 to 180°). That count leaves out Si.", "The formation energy is relative to ω-Ti (lower in r²SCAN than its usual form), diamond Si, graphite and N₂ molecules.", "No lower state came from starting with parallel spins."]}, "run_times": {"relaxation_and_ground_state": ["The learned potential PET-MAD, first guess at the structure, which DFT may not use (8 atoms): 13 s on 4 vCPUs (AMD EPYC).", "r²SCAN single point, 5 runs (8 atoms): from 4 s (432 k-points, light settings) to 15 s (972 k-points) on 4 vCPUs, summing to 34 s.", "r²SCAN relaxation (8 atoms, 432 k-points, 6 steps): 10 s on 4 vCPUs (AMD EPYC).", "r²SCAN relaxation (8 atoms, 972 k-points, 6 steps): 12 s on 16 vCPUs (Intel Xeon).", "r²SCAN single point with band energies (8 atoms, 441 k-points, bands at 231 k-points): 23 s on 4 vCPUs (Intel Xeon).", "Together these used 8.5 vCPU-minutes."]}}